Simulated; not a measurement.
{"formula": "Mn6FePt", "space_group": "P4/mmm", "property": "orbital make-up of the electronic states", "method": {"name": "r²SCAN, with Löwdin's projections of the states", "program": "our DFT code", "known_error": "In our tests on 61 crystals, our DFT code and VASP agreed within 0.05 eV on a centre and 1 point on a share nine times in ten, but another choice of orbitals often changes a share by 10 to 60% of itself, and typically moves a centre by 0.1 eV, or by 0.3 for an early metal's d and 0.7 for a metal's p."}, "notes": ["Our DFT code projects the states on free atoms' orbitals, made orthogonal by Löwdin's method, and our own script averages over energy, so counts and shares are approximate.", "A shell's centre is the mean energy of the middle 80% of its filled states, over all its element's atoms, and its marks are the means around their 10% and 90% points. Its count includes its share of the bonds, so a formally empty shell has one too.", "Energies are from the Fermi level, and states are counted down to −12 eV. A shell may have gaps between its marks, so its centre is a mean and needn't be a level. Weight in a distant band can pull a mark far out, and the centre too.", "Densities of states are of both spins, and are converged to about 5%, except beside narrow peaks and in dips. Those at the Fermi level are averaged over about 0.1 eV, so beside a steep edge they take in its tail.", "The rest of the states lies in shells that aren't named, such as most elements' outer s, or in no orbital, as between the atoms. Most metals' empty p shells aren't projected on, so their neighbours' counts and shares take in part of that weight.", "These states are calculated without spin–orbit coupling, which would split Pt 5d.", "The remaining notes are on the crystal's structure and ground state.", "r²SCAN puts the magnetic metals Cr, Fe and Co too low in energy beside many of their compounds, so one that has been made can seem unstable, most of all where that element is among its competing phases.", "r²SCAN can give a metal moments that are too large, or that the real one lacks, and can choose the wrong order.", "r²SCAN's large moments on Mn made several metals' volumes over 5% too large in our tests."], "caution": "The crystal's structure or ground state is in some doubt; see the notes after the results.", "values": {"filled_shells": {"Mn 3d": {"electrons_per_atom": 5.6, "centre_eV": -3.05, "lower_mark_eV": -4.8, "upper_mark_eV": -1.0}, "Fe 3d": {"electrons_per_atom": 6.8, "centre_eV": -2.3, "lower_mark_eV": -4.1, "upper_mark_eV": -0.6}, "Pt 5d": {"electrons_per_atom": 9.1, "centre_eV": -4.0, "lower_mark_eV": -5.5, "upper_mark_eV": -1.9}}, "states_at_the_fermi_level_per_eV_per_atom": 0.53, "mean_states_per_eV_per_atom_in_ranges_from_the_fermi_level": {"−1.5 to 0 eV": 0.86, "−0.3 to 0 eV": 0.57, "0 to 0.3 eV": 0.47, "0 to 1.5 eV": 0.88}, "shares_at_the_fermi_level_percent": {"Mn 3d": 60, "Fe 3d": 13, "Pt 5d": 2, "the rest": 25}, "states_at_the_fermi_level_per_eV_per_atom_of_its_element": {"Mn 3d": 0.43, "Fe 3d": 0.56, "Pt 5d": 0.093}}, "structure": {"cell": {"a": 3.744, "c": 8.001}, "sites": [["Mn", "1a", 0, 0, 0], ["Mn", "1b", 0, 0, 0.5], ["Mn", "4i", 0, 0.5, 0.2486], ["Fe", "1c", 0.5, 0.5, 0], ["Pt", "1d", 0.5, 0.5, 0.5]], "relaxed_in": "r²SCAN", "starting_structure": "a calculated one from the Alexandria database"}, "ground_state": {"method": "r²SCAN", "program": "our DFT code", "energy_above_hull_meV_per_atom": 45, "magnetic_order": "ferrimagnetic", "kind_of_order_is_decided_in_this_method": false}, "notes_on_the_results": {"notes": ["Within 1.5 eV of the Fermi level the density of states, per eV and atom and averaged over about 0.1 eV, is highest (1.55) at +0.95 eV. Within 1.5 eV of the Fermi level it is lowest (0.37) at +0.50 eV.", "The remaining notes are on the crystal's structure and ground state.", "The magnetic order is undecided, since the lowest states are too close to rank with confidence.", "A non-collinear magnetic order, of which none was calculated, is likely to be lower."]}, "run_times": {"this_property": ["Our DFT code, r²SCAN single point with density of states (8 atoms, 500 k-points, 2,592-point k-mesh for the density of states, spin-polarised): 76 s on 16 vCPUs (AMD EPYC)."]}}